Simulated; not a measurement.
{"formula": "Sc5NiCu4", "space_group": "P4/mmm", "property": "optical response and colour of a metal", "method": {"name": "r²SCAN", "program": "dft", "known_error": "In our tests on 21 metals, its reflectance near 633 nm missed the measured one by 4 percentage points in the median, but by 19 to 28 in copper, TiN and AuAl₂, and in an earlier test by 38 in VN."}, "notes": ["The spectrum is that of independent particles, without local fields or spin–orbit coupling. The free electrons' damping isn't calculated, but taken as 0.1 eV. The transitions between bands are smeared by 0.1 eV, and their lifetimes, which would smooth peaks and dips, are left out.", "A reflectance is a flat surface's at normal incidence, and the colour is that of its mirror reflection in daylight. They and ε are means over polarisations. The film is free-standing and has that mean ε, and the sunlight is AM1.5G. The sphere is far smaller than the wavelength, and a value for a range is a mean over photon energy. The dip is the lowest clear local minimum from 390 to 750 nm, and its place is only rough.", "r²SCAN puts the filled d bands of Cu too high, so any transitions from them begin too low, in a true metal by some tenths of an eV.", "The lowest plasmon is taken as the first energy at which ε₁ rises through zero with an ε₂ under 2, or under 5 if that zero is sharp. The strongest peak of energy loss can lie far higher. Over 8 eV ε₁ often grazes zero, so the plasmon can be many eV wide, and another zero could have counted. Its energy hasn't been tested against measurement."], "values": {"unscreened_plasma_energy_of_free_electrons_eV": 5.08, "least_unscreened_plasma_energy_over_polarisations_eV": 4.34, "polarisation_of_plasmon_and_onset": "across c", "lowest_plasmon_eV": 13.11, "interband_onset_eV": null, "reflectance_percent": {"450 nm": 30, "550 nm": 34, "633 nm": 44, "650 nm": 47}, "permittivity_at_633_nm": {"ε1": -2.3, "ε2": 6.4}, "dip_in_reflectance": {"wavelength_nm": 460, "reflectance_percent": 30}, "interband_ε2": {"0.5 eV": 74, "0.75 eV": 26, "1 eV": 10, "1.25 eV": 6.1, "1.5 eV": 5.5, "2 eV": 6.1, "3 eV": 8.0, "5 eV": 7.6}, "plasmonic_quality_−ε1/ε2_at_633_nm": 0.36, "colour_CIELAB": {"L*": 66, "a*": 6, "b*": 6, "C*": 9}, "sunlight_absorbed_by_an_opaque_piece_percent": 39, "daylight_through_a_10_nm_film_percent": 52, "width_of_hyperbolic_range_eV": 0.0, "absorption_of_a_small_sphere_in_water_um2_per_um3": {"400 to 700 nm": 26, "700 to 1350 nm": 9.1}, "mean_interband_ε2_from_800_to_2500_nm": 18}, "structure": {"cell": {"a": 3.216, "c": 16.119}, "sites": [["Sc", "1a", 0, 0, 0], ["Sc", "2g", 0, 0, 0.202], ["Sc", "2g", 0, 0, 0.4047], ["Ni", "1d", 0.5, 0.5, 0.5], ["Cu", "2h", 0.5, 0.5, 0.0998], ["Cu", "2h", 0.5, 0.5, 0.3037]], "relaxed_in": "r²SCAN", "starting_structure": "a calculated one from the Open Quantum Materials Database"}, "ground_state": {"method": "r²SCAN", "program": "dft", "energy_above_hull_meV_per_atom": 2, "magnetic_order": "none"}, "notes_on_the_results": {"notes": ["The free electrons' plasma energy is 5.08 eV (5.4 across c and 4.3 along c). The plasmon is given for light polarised across c, where the crystal conducts best. That polarisation's ε₁ first rises through zero at 2.14 eV, but with an ε₂ of 6.5 that is too damped to count as a plasmon. The lowest zero that is sharp, or has little loss, is the plasmon at 13.11 eV.", "Up to 8 eV, the mean ε₂ of the transitions between bands has local peaks of 11 at 3.9 eV and 9.8 at 5.4 eV. For light polarised across c, the ε₂ of the transitions between bands is already over 1 at 0.3 eV, the lowest energy that is looked at, so no onset is given. A clear window, in which it stays under 1 just above the plasmon, is looked for only where the plasmon lies under 5 eV.", "At 633 nm, depending on the polarisation, it reflects 43% across c and 47% along c, a contrast of 4 points.", "Between 0.5 and 5 eV, a small sphere of it in water absorbs with its most prominent peak at 1.95 eV, where its cross-section for each volume is 31 μm² per μm³ and ε is −3.0 + 6.4i for the polarisation that absorbs most. By 5 eV that cross-section has risen further, to 53. The sphere's plasmon needs ε₁ near −3.5 and a small ε₂.", "From 4.56 eV to 4.91 eV, ε₁ is negative for one polarisation and positive for another, and that is the widest of several such stretches. But to count as hyperbolic it has to be larger in size than ε₂ in both, and no such range is 0.05 eV wide. Within that stretch it comes nearest at 4.61 eV, where ε is −0.46 + 8.4i across c and 0.43 + 7.0i along c."]}, "run_times": {"this_property": ["r²SCAN single point with independent-particle optics (10 atoms, 392 k-points, 160 bands, k·p interpolation between the k-points): 2.1 min on 4 vCPUs (AMD EPYC)."]}}